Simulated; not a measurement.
{"material": "ZrO2 with Al on 6.25% of the cation sites, compensating vacancies on 1.56% of the O sites and uncompensated vacancies on 3.12% of the O sites, stress-free", "series": ["ZrO2 with 2 Al on cation sites, 1 anion vacancy and n uncompensated anion vacancies, in a cell of 32 formula units, stress-free: the number n changes", "Fluorite oxides with 2 Al on cation sites, 1 anion vacancy and 2 uncompensated anion vacancies, in a cell of 32 formula units, stress-free: the host changes", "ZrO2 with 2 X on cation sites, 1 anion vacancy and 2 uncompensated anion vacancies, in a cell of 32 formula units, stress-free: the element X changes"], "method": "Plane-wave PAW DFT in our DFT code, with static nuclei, in a neutral periodic cell of 32 formula units, Zr30Al2O61. Structures were searched with the learned potential PET-MAD, which also proposed the steps, and relaxed on r²SCAN+rVV10's forces at the k-point (¼, ¼, ¼). Values in r²SCAN, PBEsol and LDA are each relaxed again in that functional, on its own lattice, and HSE06's are single points on the r²SCAN+rVV10 structures. Energies, gaps and charges are taken on four k-points that include Γ, after a search for lower electronic states, which also tries spin in the main method, and in the others if the gap is narrow. A gap is between the last filled and the first empty level there, a defect's included. The smooth cutoff is centred at 570 eV, or 510 eV in HSE06. The cell's edges are free and its angles held, but for the monoclinic phase's own. The polar phase's long axis is a, its polar and spacer layers alternate along b, and its polar axis is c. Space groups are those of the pure oxides. Each phase was tested for a plateau by relaxing its atoms further, towards 0.001 eV/Å, and then its cell if they moved, and any fall of over 0.5 meV per formula unit was kept. The cations are in one fixed quasi-random arrangement. Coordinations are Hoppe's effective ones, with their weighted bond lengths. PET-MAD tried each compensating vacancy or guest anion on each site in turn, separately in each stress-free phase. Uncompensated vacancies were put in one at a time, and r²SCAN+rVV10 tried each on every distinct site of each stress-free phase. The search for the tetragonal phase leans against forms in which Hf and Zr lose their eighth bond, and of two searches for a sevenfold phase, one that keeps it whole is preferred to one that half collapses. Two cells' levels are lined up by the mean electrostatic potential at their O atoms. There is no vibrational, surface or interface energy.", "known_errors": ["The checks against measurements give mean differences, for r²SCAN+rVV10 unless another method is named. Our marks were set beforehand. A value's is in brackets, and changes between compositions or stresses have to be within 50% of their size, with 80% going the right way.", "The polar phase's lattice constants, against measured ones of HfO2 with Ce, Y or Zr and of ZrO2: 0.6% off on 16 values (mark 1%). This met our marks.", "The HSE06 gap, against a film of Hf0.5Zr0.5O2: 6% too high on 1 value (mark 10%). This met our marks.", "The tetragonal phase's energy over the monoclinic's at 0 K, against the heats of that change in hot HfO2 and ZrO2: 28% too high on 2 values (mark 30%); the change is 98% off. This missed our marks.", "Whether the dopants with which one lab found a high remanent polarisation (Y, La, Sr, Ba, Nd, Sm and Er) favour polar over monoclinic HfO2, at 6.25%, more than those with a low one (Al, Ga, In, Mg, Co and Ni): 42 of 42 pairs go the right way. This met our marks. The order within either group wasn't tested.", "Which way HfO2's phases move with more Y, Sr, Ba, Mg or Ce, against experiment: 5 of 6 go the right way. This met our marks. The wrong one is Mg's.", "Other dopants weren't checked, nor the effects of vacancies or strain.", "VASP's r²SCAN+rVV10 differs by 6% on 23 energies (of 36 meV per formula unit on average).", "In undoped crystals, on 33 energies (of 47 meV per formula unit on average), the differences from the RPA are 6% for r²SCAN+rVV10, 33% for r²SCAN, 13% for PBEsol, 35% for LDA and 50% for HSE06.", "A doped cell's stress-free phases are searched twice, the second time harder. So a lower form may remain.", "Another quasi-random arrangement of the dopants changed 84 energies between phases by 24% on average, and 28 meV per formula unit at most."], "energy_over_the_polar_phase_meV_per_formula_unit": {"monoclinic (P2₁/c)": {"r²SCAN+rVV10": 5.5, "r²SCAN": -11.2, "PBEsol": -13.1, "LDA": 2.0, "HSE06": -24.8, "methods_agree_on_the_sign": "no"}, "antipolar orthorhombic (Pbca)": {"r²SCAN+rVV10": 20.4, "r²SCAN": 23.2, "PBEsol": 16.5, "LDA": 17.4, "HSE06": 23.9, "methods_agree_on_the_sign": "yes"}, "tetragonal (P4₂/nmc)": {"r²SCAN+rVV10": 11.8, "r²SCAN": 15.1, "PBEsol": 11.6, "LDA": -1.8, "HSE06": 14.9, "methods_agree_on_the_sign": "too close to tell"}}, "lowest_of_these": {"r²SCAN+rVV10": "polar", "r²SCAN": "monoclinic", "PBEsol": "monoclinic", "LDA": "tetragonal or polar (within 2 meV)", "HSE06": "monoclinic"}, "changes": {"from": "ZrO2 with Al on 6.25% of the cation sites and compensating vacancies on 1.56% of the O sites, stress-free", "the monoclinic (P2₁/c) phase's energy over the polar phase's, in meV per formula unit": {"r²SCAN+rVV10": 32.5, "r²SCAN": 32.1, "PBEsol": 32.2, "LDA": 32.7, "HSE06": 33.4, "methods_agree_on_the_sign": "yes"}, "the antipolar orthorhombic (Pbca) phase's energy over the polar phase's, in meV per formula unit": {"r²SCAN+rVV10": 12.0, "r²SCAN": 10.2, "PBEsol": 8.6, "LDA": 11.4, "HSE06": 8.2, "methods_agree_on_the_sign": "yes"}, "the tetragonal (P4₂/nmc) phase's energy over the polar phase's, in meV per formula unit": {"r²SCAN+rVV10": 13.7, "r²SCAN": 13.4, "PBEsol": 11.6, "LDA": 12.2, "HSE06": 11.1, "methods_agree_on_the_sign": "yes"}, "the polar phase's gap, in eV": {"r²SCAN+rVV10": -3.0, "r²SCAN": -3.0, "PBEsol": -2.85, "LDA": -2.91, "HSE06": -3.54, "methods_agree_on_the_sign": "yes"}, "the polar phase's last filled and first empty levels, in eV": {"HSE06": [3.36, -0.18]}}, "phases": {"polar orthorhombic (Pca2₁)": {"search": "The last vacancy had 62 distinct sites, and r²SCAN+rVV10 refined 6.", "r²SCAN+rVV10": {"a_b_c_A": [5.244, 5.035, 5.045], "volume_per_cation_site_A3": 33.3, "by_element": {"Al": {"coordination": 5.0, "bond_A": 1.888, "bader_charge_e": 2.59}, "Zr": {"coordination": 6.4, "bond_A": 2.139, "bader_charge_e": 2.61}, "O": {"coordination": 3.3, "bond_A": 2.117, "bader_charge_e": -1.37}}, "mean_anion_shifts_from_fluorite_A": {"tetragonal_along_a": 0.359, "polar_along_c": 0.254, "antipolar_along_c": 0.262}, "rms_shift_from_the_pure_phase_A": 0.16}, "r²SCAN": {"a_b_c_A": [5.258, 5.046, 5.059]}, "PBEsol": {"a_b_c_A": [5.229, 5.025, 5.034]}, "LDA": {"a_b_c_A": [5.182, 4.991, 4.994]}, "gap_eV": {"r²SCAN+rVV10": 1.04, "r²SCAN": 1.06, "PBEsol": 0.74, "LDA": 0.69, "HSE06": 1.62}, "lowest_sites_found": [{"what": "anion vacancy", "bonded_sites": ["Al", "Zr", "Zr"], "nearest_dopant_A": 2.1, "nearest_vacancy_A": 3.9}, {"what": "anion vacancy", "bonded_sites": ["Al", "Zr", "Zr", "Zr"], "nearest_dopant_A": 2.2, "nearest_vacancy_A": 4.2}, {"what": "anion vacancy", "bonded_sites": ["Al", "Zr", "Zr", "Zr"], "nearest_dopant_A": 2.2, "nearest_vacancy_A": 3.9}]}, "monoclinic (P2₁/c)": {"search": "The last vacancy had 62 distinct sites, and r²SCAN+rVV10 refined 6.", "r²SCAN+rVV10": {"a_b_c_A": [5.271, 5.12, 5.189], "angles_deg": [90.0, 90.0, 99.2], "volume_per_cation_site_A3": 34.56, "by_element": {"Al": {"coordination": 5.2, "bond_A": 1.914, "bader_charge_e": 2.59}, "Zr": {"coordination": 6.4, "bond_A": 2.134, "bader_charge_e": 2.6}, "O": {"coordination": 3.3, "bond_A": 2.117, "bader_charge_e": -1.36}}}, "r²SCAN": {"a_b_c_A": [5.311, 5.144, 5.184], "angles_deg": [90.0, 90.0, 99.4]}, "PBEsol": {"a_b_c_A": [5.268, 5.114, 5.177], "angles_deg": [90.0, 90.0, 99.5]}, "LDA": {"a_b_c_A": [5.209, 5.069, 5.148], "angles_deg": [90.0, 90.0, 99.3]}, "gap_eV": {"r²SCAN+rVV10": 0.93, "r²SCAN": 0.95, "PBEsol": 0.58, "LDA": 0.51, "HSE06": 1.52}, "last_filled_and_first_empty_levels'_shifts_from_the_polar_phase_eV": {"HSE06": [0.34, 0.24]}, "lowest_sites_found": [{"what": "anion vacancy", "bonded_sites": ["Al", "Zr", "Zr", "Zr"], "nearest_dopant_A": 2.2, "nearest_vacancy_A": 2.9}, {"what": "anion vacancy", "bonded_sites": ["Al", "Zr", "Zr"], "nearest_dopant_A": 2.1, "nearest_vacancy_A": 2.9}, {"what": "anion vacancy", "bonded_sites": ["Al", "Zr", "Zr", "Zr"], "nearest_dopant_A": 2.2, "nearest_vacancy_A": 3.0}]}, "antipolar orthorhombic (Pbca)": {"search": "The last vacancy had 62 distinct sites, and r²SCAN+rVV10 refined 6.", "r²SCAN+rVV10": {"a_b_c_A": [5.215, 5.021, 5.057], "volume_per_cation_site_A3": 33.1, "by_element": {"Al": {"coordination": 4.9, "bond_A": 1.904, "bader_charge_e": 2.59}, "Zr": {"coordination": 6.5, "bond_A": 2.14, "bader_charge_e": 2.61}, "O": {"coordination": 3.3, "bond_A": 2.121, "bader_charge_e": -1.36}}, "bader_electrons_in_basins_with_no_nucleus": 0.19}, "r²SCAN": {"a_b_c_A": [5.225, 5.034, 5.072]}, "PBEsol": {"a_b_c_A": [5.204, 5.01, 5.045]}, "LDA": {"a_b_c_A": [5.166, 4.974, 5.003]}, "gap_eV": {"r²SCAN+rVV10": 1.42, "r²SCAN": 1.41, "PBEsol": 1.07, "LDA": 1.02, "HSE06": 2.05}, "last_filled_and_first_empty_levels'_shifts_from_the_polar_phase_eV": {"HSE06": [-0.19, 0.24]}, "lowest_sites_found": [{"what": "anion vacancy", "bonded_sites": ["Zr", "Zr", "Zr", "Zr"], "nearest_dopant_A": 4.0, "nearest_vacancy_A": 3.4}, {"what": "anion vacancy", "bonded_sites": ["Al", "Zr", "Zr"], "nearest_dopant_A": 2.1, "nearest_vacancy_A": 2.9}, {"what": "anion vacancy", "bonded_sites": ["Zr", "Zr", "Zr", "Zr"], "nearest_dopant_A": 4.1, "nearest_vacancy_A": 2.9}]}, "tetragonal (P4₂/nmc)": {"search": "The last vacancy had 62 distinct sites, and r²SCAN+rVV10 refined 6.", "r²SCAN+rVV10": {"a_b_c_A": [5.17, 5.055, 5.055], "volume_per_cation_site_A3": 33.03, "by_element": {"Al": {"coordination": 4.0, "bond_A": 1.827, "bader_charge_e": 2.58}, "Zr": {"coordination": 6.4, "bond_A": 2.148, "bader_charge_e": 2.61}, "O": {"coordination": 3.2, "bond_A": 2.118, "bader_charge_e": -1.37}}, "rms_shift_from_the_pure_phase_A": 0.15, "share_of_Hf_and_Zr_with_eight_bonds_of_those_that_vacancies_allow": 1}, "r²SCAN": {"a_b_c_A": [5.194, 5.066, 5.065]}, "PBEsol": {"a_b_c_A": [5.146, 5.043, 5.044]}, "LDA": {"a_b_c_A": [5.083, 5.006, 5.009]}, "gap_eV": {"r²SCAN+rVV10": 1.4, "r²SCAN": 1.42, "PBEsol": 1.09, "LDA": 1.02, "HSE06": 2.02}, "last_filled_and_first_empty_levels'_shifts_from_the_polar_phase_eV": {"HSE06": [-0.14, 0.26]}, "lowest_sites_found": [{"what": "anion vacancy", "bonded_sites": ["Zr", "Zr", "Zr", "Zr"], "nearest_dopant_A": 4.3, "nearest_vacancy_A": 3.6}, {"what": "anion vacancy", "bonded_sites": ["Al", "Zr", "Zr", "Zr"], "nearest_dopant_A": 2.4, "nearest_vacancy_A": 3.6}, {"what": "anion vacancy", "bonded_sites": ["Al", "Zr", "Zr", "Zr"], "nearest_dopant_A": 2.4, "nearest_vacancy_A": 4.4}]}, "non-polar orthorhombic (Pbcn)": {"not_found": "The Pbcn phase wasn't found with fewer vacancies, so there was no cell to put these in."}}, "r²SCAN+rVV10_structure_of_the_polar_phase": {"cell_A": [[10.487, 0.0, 0.0], [0.0, 10.07, 0.0], [0.0, 0.0, 10.091]], "fractional_positions": {"Al": "0.0055 0.9998 0.0128; 0.2182 0.4933 0.2673", "Zr": "0.0146 0.0072 0.5020; 0.9838 0.2357 0.2417; 0.9858 0.2344 0.7641; 0.0240 0.5068 0.0055; 0.0113 0.5025 0.5009; 0.9953 0.7467 0.2524; 0.9832 0.7447 0.7492; 0.2355 0.0083 0.2451; 0.2397 0.0095 0.7446; 0.2659 0.2553 0.0173; 0.2641 0.2416 0.4986; 0.2301 0.5099 0.7452; 0.2741 0.7332 0.0135; 0.2635 0.7321 0.4844; 0.5105 0.0125 0.9979; 0.5148 0.0060 0.4980; 0.4869 0.2491 0.2519; 0.4807 0.2471 0.7508; 0.5185 0.5172 0.9972; 0.5137 0.5078 0.4937; 0.4917 0.7395 0.2446; 0.4789 0.7435 0.7426; 0.7336 0.0102 0.2437; 0.7361 0.0128 0.7511; 0.7611 0.2426 0.9910; 0.7667 0.2414 0.5005; 0.7405 0.5070 0.2485; 0.7351 0.5116 0.7473; 0.7723 0.7493 0.9989; 0.7638 0.7413 0.4973", "O": "0.1331 0.1390 0.1244; 0.1154 0.1378 0.3750; 0.1373 0.1430 0.6288; 0.0899 0.0863 0.8796; 0.0727 0.4010 0.1820; 0.1844 0.4069 0.4278; 0.0638 0.4084 0.6801; 0.1773 0.3981 0.9155; 0.1673 0.6117 0.1310; 0.1137 0.6304 0.3702; 0.1317 0.6437 0.6216; 0.1182 0.6508 0.8801; 0.0866 0.8896 0.1316; 0.1701 0.8937 0.4042; 0.0744 0.9040 0.6719; 0.3851 0.1128 0.1293; 0.3639 0.1018 0.3764; 0.3841 0.1051 0.6282; 0.3506 0.1185 0.8796; 0.3172 0.3590 0.1863; 0.4368 0.3336 0.4360; 0.3161 0.3432 0.6774; 0.4359 0.3438 0.9356; 0.3594 0.5953 0.3494; 0.3803 0.6050 0.6169; 0.3676 0.6027 0.8788; 0.3267 0.8404 0.1780; 0.4310 0.8345 0.4284; 0.3131 0.8411 0.6655; 0.3991 0.8634 0.9105; 0.6323 0.1480 0.1239; 0.6159 0.1430 0.3737; 0.6337 0.1446 0.6247; 0.6100 0.1451 0.8748; 0.5643 0.4195 0.1830; 0.6841 0.4078 0.4287; 0.5657 0.4130 0.6803; 0.6872 0.4183 0.9295; 0.6439 0.6450 0.1240; 0.6175 0.6407 0.3737; 0.6300 0.6453 0.6220; 0.6147 0.6559 0.8733; 0.5685 0.9096 0.1713; 0.6798 0.9074 0.4234; 0.5646 0.9103 0.6801; 0.6792 0.9143 0.9320; 0.8869 0.0952 0.1057; 0.8657 0.1019 0.3725; 0.8860 0.1023 0.6339; 0.8174 0.3360 0.1802; 0.9343 0.3350 0.4262; 0.8191 0.3438 0.6778; 0.9379 0.3324 0.9387; 0.8996 0.6122 0.1271; 0.8664 0.6061 0.3752; 0.8819 0.6080 0.6251; 0.8687 0.6106 0.8775; 0.8247 0.8423 0.1808; 0.9324 0.8411 0.4253; 0.8166 0.8421 0.6754; 0.9319 0.8639 0.9202"}}, "run_times": ["one phase's search with PET-MAD, and its r²SCAN+rVV10 relaxations in our DFT code, 10 runs (95 atoms): 533 to 2,902 s each on 4 vCPUs (AMD EPYC).", "r²SCAN+rVV10 single points in our DFT code with a vacancy on each distinct site, and relaxations with steps from PET-MAD, 8 runs (93 to 94 atoms): 1,994 to 2,853 s each on 8 vCPUs (AMD EPYC, Intel Xeon).", "tighter r²SCAN+rVV10 relaxations of the phases in our DFT code, 4 runs (93 atoms): 75 to 294 s each on 8 vCPUs (Intel Xeon).", "r²SCAN+rVV10 single points in our DFT code, with a search for lower electronic states and Bader charges (93 atoms): 5,785 s on 8 vCPUs (Intel Xeon).", "the phases, bands and saddle relaxed again in r²SCAN, in our DFT code, with steps from PET-MAD (93 atoms): 4,537 s on 8 vCPUs (Intel Xeon).", "tighter r²SCAN relaxations of the phases in our DFT code (93 atoms): 391 s on 8 vCPUs (AMD EPYC).", "r²SCAN single points in our DFT code, with a search for lower electronic states (93 atoms): 693 s on 8 vCPUs (Intel Xeon).", "the phases, bands and saddle relaxed again in PBEsol, in our DFT code, with steps from PET-MAD (93 atoms): 6,123 s on 8 vCPUs (Intel Xeon).", "tighter PBEsol relaxations of the phases in our DFT code (93 atoms): 512 s on 8 vCPUs (Intel Xeon).", "PBEsol single points in our DFT code, with a search for lower electronic states (93 atoms): 581 s on 8 vCPUs (Intel Xeon).", "the phases, bands and saddle relaxed again in LDA, in our DFT code, with steps from PET-MAD (93 atoms): 1,934 s on 8 vCPUs (Intel Xeon).", "tighter LDA relaxations of the phases in our DFT code (93 atoms): 266 s on 8 vCPUs (Intel Xeon).", "LDA single points in our DFT code, with a search for lower electronic states (93 atoms): 748 s on 8 vCPUs (Intel Xeon).", "HSE06 single points in our DFT code, with a search for lower electronic states (93 atoms): 8,216 s on 16 vCPUs (Intel Xeon).", "HSE06 single points in our DFT code, with a search for lower electronic states (93 atoms): 32 s on one H100."]}